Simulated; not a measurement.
{"formula": "SrCu4TiO(PO4)4", "space_group": "P42_12", "property": "effective masses", "method": {"name": "r²SCAN without spin–orbit coupling or phonons, as the bare bands' conductivity masses, averaged over each edge's carriers at 300 K", "program": "The DFT code and BoltzTraP2 26.3.1", "known_error": "We have no test on magnets or on bands as narrow as its electrons' and holes', whose masses depend strongly on the functional, and whose real carriers often hop as small polarons."}, "notes": ["A carrier's mass is the harmonic mean over directions.", "The distance to the next band is the least at one k-point, among the states within 0.1 eV of the edge.", "The moments are held in their order, which a real crystal may have lost at 300 K. Another order, even of nearly the same energy, can halve or double a heavy mass.", "Values are capped at 50 mₑ. A heavier mass is only rough, and the interpolation's noise can make it far too light.", "Coordinates of k are in the reciprocal axes of the conventional cell.", "The remaining notes are on the crystal's structure and ground state.", "r²SCAN can choose the wrong magnetic order, or give one to a crystal that really has none."], "caution": "Some of these results are doubtful; see the notes after them.", "values": {"electron_mass_mₑ": 12, "electron_masses_by_direction_mₑ": {"in the ab plane": 8.4, "along c": 42}, "electron_density_of_states_mass_mₑ": 11, "effective_density_of_conduction_states_at_300_K_per_cm3": 8.6e+20, "conduction_bottom_at": "R", "distance_to_the_next_conduction_band_of_its_spin_eV": 0.0, "hole_mass_mₑ": 30, "hole_masses_by_direction_mₑ": {"in the ab plane": 22, "along c": "over 50"}, "hole_density_of_states_mass_mₑ": 19, "effective_density_of_valence_states_at_300_K_per_cm3": 2.1e+21, "valence_top_at": "near k = (0, 0, 0.23)", "distance_to_the_next_valence_band_of_its_spin_eV": 0.0}, "structure": {"cell": {"a": 9.519, "c": 7.025}, "sites": [["Sr", "2a", 0, 0, 0], ["Cu", "8g", 0.0196, 0.2675, 0.3993], ["Ti", "2c", 0, 0.5, 0.9863], ["P", "8g", 0.1837, 0.7266, 0.744], ["O", "2c", 0, 0.5, 0.2285], ["O", "8g", 0.0956, 0.673, 0.9109], ["O", "8g", 0.1146, 0.8455, 0.2644], ["O", "8g", 0.1312, 0.6573, 0.5543], ["O", "8g", 0.1612, 0.1865, 0.2339]], "relaxed_in": "r²SCAN", "starting_structure": "a measured one from the Crystallography Open Database"}, "ground_state": {"method": "r²SCAN", "program": "dft", "energy_above_hull_meV_per_atom": 0, "magnetic_order": "antiferromagnetic"}, "notes_on_the_results": {"notes": ["Holes, whose edge lies at a point near k = (0, 0, 0.23): 22.4 mₑ in the ab plane and 100 along c, with a harmonic mean of 30.3. Their density-of-states mass, with all bands and valleys, is 19.4 mₑ. At the edge's own wavevector, the next band of its spin lies 0.04 eV lower. Among the states within 0.1 eV of the edge, that vertical distance falls to zero.", "HSE06 puts the valence top at X, so the holes' masses may differ from these.", "The gap of these bands, 1.84 eV, is well under HSE06's, 4.24, but HSE06 can overstate the gaps of such compounds, so either may be the nearer.", "The remaining notes are on the crystal's structure and ground state.", "Without a U, the gap in r²SCAN of a compound with moments on an open d shell can be several times too narrow."]}, "run_times": {"this_property": ["r²SCAN single point with band energies, 8 runs (54 atoms, 72 k-points, spin-polarised): from 77 s (bands at 1 k-point) to 7.6 min (bands at 160 k-points) on 16 vCPUs (AMD EPYC), summing to 36 min.", "BoltzTraP2, band interpolation and Boltzmann transport (54 atoms, 24 bands, 150 irreducible k-points): 5 s on 4 vCPUs (AMD EPYC).", "Together these used 9.7 vCPU-hours."]}}